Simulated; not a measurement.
{"formula": "SnSe", "space_group": "Cmcm", "property": "point defect", "of": {"defect": "Br on Se's site"}, "method": {"name": "HSE06 supercell at one k-point, with the atoms held where r²SCAN+rVV10 left them after a search in PBEsol, and corrected for its size", "program": "VASP 6.6.1, with our DFT code for the band gap and the permittivities, and pydefect 0.10.1 for the correction", "known_error": "Twenty donors' levels were 0.13 eV from measured ones on average, but the eight deeper than 0.1 eV were 0.3 off and the worst 1.2."}, "notes": ["Only the nearest neighbours are listed, so longer bonds may be left out.", "A shallow level's depth isn't the hybrid's own, since the model takes its mass and permittivity from the study in r²SCAN.", "The remaining notes are on the crystal's structure and ground state.", "A real form can lie above another if it is made at high pressure or temperature. DFT can also misrank two forms, as r²SCAN puts rutile above anatase, and hcp Co above bcc."], "caution": "Some of these results are doubtful; see the notes after them.", "structure": {"cell": {"a": 4.249, "b": 11.787, "c": 4.224}, "sites": [["Sn", "4c", 0, 0.1252, 0.25], ["Se", "4c", 0, 0.3547, 0.25]], "relaxed_in": "r²SCAN+rVV10", "starting_structure": "a measured one from the Crystallography Open Database"}, "values": {"host_band_gap_eV": 0.48, "stable_charges": [1, 0], "transition_levels": [{"charges": "+1/0", "above_valence_band_eV": 0.48, "below_conduction_band_eV": 0.0, "kind": "shallow donor"}]}, "ground_state": {"method": "r²SCAN+rVV10", "program": "our DFT code", "energy_above_hull_meV_per_atom": 20, "magnetic_order": "none"}, "notes_on_the_results": {"notes": ["By its imaginary polar vibration the perfect crystal would distort at 0 K, and these numbers are for the undistorted form.", "Charges from +1 to −1 were calculated, in a supercell of 48 atoms whose images lie 11.8 Å apart. There, at one mean-value k-point, away from Γ, VASP relaxed ten defect structures with PBEsol, and then, with r²SCAN+rVV10, the best at each charge that the defect held. A relaxation stops, often at its first step in the second functional, once it is predicted to gain under 4 meV more in the first or 8 meV in the second, and that gain is counted. One that runs out of steps may have up to 50 meV left. The size correction (after Kumagai and Oba) uses a static permittivity taken as 21 to over 200 by axis. In our DFT code's perturbation theory with r²SCAN a polar vibration is imaginary, at 68i cm⁻¹, so the crystal has no static permittivity of its own, and that vibration is taken as real and very soft.", "VASP then ran HSE06 on two of the defect's structures and on the perfect cell, with the atoms held. Those are the states that were stable in r²SCAN or might become so, and the hybrid hasn't tested any other charge. The valence-band top is the perfect cell's highest level, moved by r²SCAN's step from its k-point to the true top, and the gap of 0.5 eV is HSE06's by our DFT code. These values leave out spin–orbit coupling, which narrows the ground state's gap by 0.03 eV.", "As the Fermi level rises through the gap, the defect's charge goes from +1 to 0. (+1/0) is shallow: no deeper state of its electron was found, and a hydrogen-like model with a calculated band mass of 0.2 free-electron masses binds it by under 0.01 eV. No negative state was found to be stable in the gap.", "Counting from the valence-band top, the study from r²SCAN+rVV10's energies, in the same gap, has (+1/0) shallow, under 0.01 eV from the conduction-band bottom by a hydrogen-like model.", "At a charge of +1, it has 6 Sn at 2.98 to 3.57 Å and 2 Se at 3.53 Å, where Se had 5 Sn at 2.70 to 3.01 Å.", "In HSE06 some of the charge is in a band at a charge of 0, so that state is left out.", "At a charge of −1 the extra electrons spread widely from each of the search's usual starting structures that settled in PBEsol, whose conduction band lies too low. So four distorted starting structures were relaxed again at a k-point where that band lies 0.38 eV higher. None gave a settled structure with those electrons localised in the gap. A DX centre isn't ruled out.", "These further numbers aren't settled. A state at a charge of 0 isn't counted, since some of the charge is in a band. If it is counted, then by HSE06's own states, at +1 and 0, (+1/0) lies 0.56 eV inside the conduction band. The energy of so spread an electron depends on the cell. At its one k-point, the perfect crystal's lowest empty level lies 0.77 eV above the conduction-band bottom, and the electron gains up to 0.10 eV by exchange with itself.", "The remaining notes are on the crystal's structure and ground state.", "The crystal lies 20 meV per atom above another structure of this formula, one from the Materials Project in space group Pnma.", "In r²SCAN+rVV10, a gap as narrow as this crystal's is often half the real one, or less."]}, "run_times": {"this_property": ["Our DFT code, r²SCAN single point, 2 runs (4 atoms): 4 s (120 k-points) and 7 s (420 k-points) on 4 vCPUs (AMD EPYC).", "Our DFT code, r²SCAN single point with band energies, 4 runs (4 atoms): from 5 s (192 k-points, bands at 4 k-points) to 7 s (216 k-points, bands at 24 k-points) on 4 vCPUs, summing to 26 s.", "Our DFT code, HSE06 single point with band energies (4 atoms, 189 k-points, bands at 10 k-points): 85 s on 16 vCPUs (Intel Xeon).", "Our DFT code, r²SCAN DFPT Γ-point phonons, permittivity and Born charges with their ground state (4 atoms, 420 k-points, 990-point k-mesh for the density and further k-points of its own for the field's response): 53 s on 16 vCPUs (AMD EPYC).", "pydefect, finite-size charge corrections, 10 runs: 2 to 4 s each on 4 vCPUs, summing to 24 s.", "Its runs, timed or not, include those on the perfect crystal, and the semilocal search for the defect's structures."]}}